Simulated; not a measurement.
{"formula": "FeF3", "space_group": "R-3", "property": "magnetic ground state among collinear orders", "method": {"name": "r²SCAN+U+rVV10 (U = 2.5 eV on Fe)", "program": "dft", "known_error": "On oxides and halides with a U in our tests, it told rightly whether a magnet has a net moment or is an antiferromagnet in 158 of 184, missed measured ordered moments by 0.3 μB on average, and gave an order to 10 of 11 that really have none. Its competing phases and elements may have used any of our builds. Put on one zero, their energies agreed within 0.13 meV per atom in nine of ten, but about one magnetic run in fifty ended in another state."}, "notes": ["The moments are spins alone, and a site's is that within a sphere whose radius is about 0.4 of its atom's shortest bond.", "In our tests on five chlorides and bromides, the gap in r²SCAN with a U was up to 1.5 eV too narrow. We have tested no fluoride, whose gap may be several eV too narrow."], "caution": "Some of these results are doubtful; see the notes after them.", "structure": {"cell": {"a": 5.261, "c": 13.328}, "sites": [["Fe", "6c", 0, 0, 0.1681], ["F", "18f", 0.0015, 0.3775, 0.5773]], "relaxed_in": "r²SCAN+U+rVV10 (U = 2.5 eV on Fe)", "starting_structure": "a calculated one from the Open Quantum Materials Database"}, "values": {"magnetic_order": "antiferromagnetic", "kind_of_order_is_decided_in_this_method": true, "net_moment_μB_per_formula_unit": 0.0, "site_moments_μB": {"Fe": [4.08, -4.08]}, "list_of_orders": [{"order": "the ground state's order (spins opposed in all of the Fe–Fe pairs at 3.02 Å and all at 4.50 Å)", "energy_meV_per_magnetic_atom": -3.7}, {"order": "spins opposed in all of the Fe–Fe pairs at 3.02 Å and none at 4.50 Å", "energy_meV_per_magnetic_atom": -3.3}, {"order": "spins opposed in 2/3 of the Fe–Fe pairs at 3.02 Å and none at 4.50 Å", "energy_meV_per_magnetic_atom": -2.5}, {"order": "spins opposed in 2/3 of the Fe–Fe pairs at 3.02 Å and all at 4.50 Å", "energy_meV_per_magnetic_atom": -2.5}, {"order": "parallel spins", "energy_meV_per_magnetic_atom": 0}]}, "ground_state": {"method": "r²SCAN+U+rVV10", "program": "dft", "energy_above_hull_meV_per_atom": 124}, "notes_on_the_results": {"notes": ["By their coarse meshes of k-points, the list's energies can be several meV off.", "The crystal lies 124 meV per atom above another structure of this formula, a measured one (COD 1000476) in space group R-3c.", "Spins are opposed in all of the Fe–Fe pairs at 3.04 Å. The spins form alternating (101) layers, 1.4 to 2.9 Å apart.", "This is the lowest state found from nine collinear starts. The list's distances and energies, per Fe, are from rougher runs with fewer k-points, on the structure relaxed from parallel spins. With the two compared states relaxed and with the full k-points, this state lies 6.9 meV per Fe below parallel spins. The list leaves out further states, from −1.5 up."]}}